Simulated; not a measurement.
{"formula": "Ba6BiB3S12", "space_group": "P2_1/c", "property": "the gap and the moments in a hybrid functional", "method": {"name": "a hybrid functional, starting from the crystal as relaxed in r²SCAN+rVV10", "program": "dft", "settings": {"hybrid": "r2SCANh"}, "run_in": "r²SCANh", "as_run": ["The DFT code calculated the crystal as relaxed in r²SCAN+rVV10, with no atom moved, in r²SCANh, which has 10% exact exchange at every range, with the rest of exchange and correlation from r²SCAN."], "in_general": "Bands and any moments are made self-consistent in the hybrid from the ground state's magnetic order, with atoms held and without spin–orbit coupling. The less a crystal screens, the more exact exchange it needs. In our tests against 125 nonmagnetic solids' measured gaps, HSE06 was mostly nearer where PBE0 gave under 5 eV, which averaged 0.5 too wide. PBE0 was nearer above. Beyond 6.5 eV both fell short. The DFT code gives the levels and the moments, and our own scripts find the band edges among them.", "caveats": ["Spin–orbit coupling, which is left out, may narrow this gap. In our tests on 266 insulators with bismuth, pooled over methods from PBE and r²SCAN to hybrids and G₀W₀, it took 0.45 eV off the gap in the median, and up to 1.7."]}, "notes": ["The DFT code calculated the crystal as relaxed in r²SCAN+rVV10, with no atom moved, in r²SCANh, which has 10% exact exchange at every range, with the rest of exchange and correlation from r²SCAN."], "values": {"band_gap_by_r²SCANh_in_eV": 3.48}, "structure": {"cell": {"a": 12.902, "b": 21.126, "c": 8.367, "beta": 101.57}, "sites": [["Ba", "4e", 0.0115, 0.158, 0.3689], ["Ba", "4e", 0.109, 0.6324, 0.6601], ["Ba", "4e", 0.2638, 0.0822, 0.0638], ["Ba", "4e", 0.2694, 0.0125, 0.5518], ["Ba", "4e", 0.3678, 0.638, 0.4065], ["Ba", "4e", 0.4849, 0.6665, 0.9723], ["Bi", "4e", 0.2604, 0.2451, 0.7392], ["B", "4e", 0.0573, 0.0061, 0.7694], ["B", "4e", 0.2365, 0.7203, 0.0293], ["B", "4e", 0.4711, 0.5316, 0.7339], ["S", "4e", 0.0783, 0.0185, 0.2401], ["S", "4e", 0.0931, 0.0853, 0.7101], ["S", "4e", 0.1104, 0.205, 0.0253], ["S", "4e", 0.1335, 0.7379, 0.3938], ["S", "4e", 0.1653, 0.5477, 0.3485], ["S", "4e", 0.2296, 0.6346, 0.0339], ["S", "4e", 0.2631, 0.1533, 0.4225], ["S", "4e", 0.3365, 0.5571, 0.732], ["S", "4e", 0.3462, 0.7401, 0.6617], ["S", "4e", 0.4093, 0.2061, 0.1149], ["S", "4e", 0.4342, 0.0886, 0.8154], ["S", "4e", 0.4943, 0.5493, 0.206]], "relaxed_in": "r²SCAN+rVV10", "starting_structure": "a measured one from the Crystallography Open Database"}, "notes_on_the_results": {"notes": ["Band gap (r²SCANh): 3.48 eV, direct, at a point near k = (0.04, 0, −0.12). The valence bands are as high at a point near k = (0.09, 0, −0.27), to within 0.01 eV. Spin–orbit coupling, which is left out, may narrow this gap. In our tests on 266 insulators with bismuth, pooled over methods from PBE and r²SCAN to hybrids and G₀W₀, it took 0.45 eV off the gap in the median, and up to 1.7. r²SCAN+rVV10's own gap is 2.86 eV, and direct. Here k is in the reciprocal axes of the conventional cell."]}, "run_times": {"this_calculation": ["r²SCANh single point with band energies (88 atoms, 3 k-points, bands at 3 k-points): 3.4 min on 32 vCPUs (Intel Xeon)."]}}